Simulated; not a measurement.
{"formula": "Mn2Ni3Ge", "space_group": "R-3m", "property": "Bader charges", "method": {"name": "r²SCAN, with Bader's analysis of the density", "program": "our DFT code", "known_error": "In our tests on over 100 crystals, our DFT code's and VASP's mean charges of an element differed by 0.01 e in the median, and by about 0.3 e at most, in perchlorates, where our DFT code's match a calculation with all the electrons."}, "notes": ["A Bader charge is not an oxidation state: in a salt it's usually smaller, and in an alloy it also counts how the atoms share the space.", "Our own script averages the atoms' charges, and gives any maximum of the density on a bond between two like atoms of a non-metal or metalloid to those atoms.", "Electrons between the atoms, as in an electride, count as an atom's unless the density has a maximum there.", "The remaining notes are on the crystal's structure and ground state.", "r²SCAN can give a metal moments that are too large, or that the real one lacks, and can choose the wrong order.", "r²SCAN's large moments on Mn made several metals' volumes over 5% too large in our tests."], "values": {"mean_charges_e": {"Mn": 0.74, "Ni": -0.43, "Ge": -0.2}, "mean_basin_volumes_Å3": {"Mn": 11.9, "Ni": 12.4, "Ge": 14.1}}, "structure": {"cell": {"a": 4.825, "c": 11.181}, "sites": [["Mn", "6c", 0, 0, 0.3776], ["Ni", "9d", 0.5, 0, 0.5], ["Ge", "3a", 0, 0, 0]], "relaxed_in": "r²SCAN", "starting_structure": "a calculated one from the Alexandria database"}, "ground_state": {"method": "r²SCAN", "program": "our DFT code", "energy_above_hull_meV_per_atom": 9, "magnetic_order": "antiferromagnetic"}, "notes_on_the_results": {"notes": ["The remaining notes are on the crystal's structure and ground state.", "The crystal lies 9 meV per atom above another structure of this formula, one from our own calculations in space group P6_3/mmc."]}, "run_times": {"this_property": ["Our DFT code, r²SCAN single point with Bader charges (6 atoms, 11×11×11 k-mesh, spin-polarised): 71 s on 4 vCPUs (AMD EPYC)."]}}